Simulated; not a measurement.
{"formula": "LaTa3O9", "space_group": "P2_1/m", "property": "band gap", "method": {"name": "HSE06, without phonons or spin–orbit coupling, but for the values that name the coupling", "program": "dft"}, "notes": ["HSE06's band edges were sought on its k-mesh, at points where the ground state's bands lie at or near their edges, and where its own levels pointed to a narrower gap. So a place that symmetry doesn't fix is usually taken from those bands, and is only rough.", "The change that spin–orbit coupling makes to the gap is from HSE06 made self-consistent with it.", "Coordinates of k are in the reciprocal axes of the conventional cell."], "structure": {"cell": {"a": 5.489, "b": 7.6, "c": 8.212, "beta": 92.32}, "sites": [["La", "2e", 0.0332, 0.25, 0.4348], ["Ta", "2a", 0, 0, 0], ["Ta", "4f", 0.4751, 0.0068, 0.6999], ["O", "2e", 0.0785, 0.25, 0.9875], ["O", "2e", 0.3637, 0.25, 0.6641], ["O", "2e", 0.449, 0.25, 0.3121], ["O", "4f", 0.1595, 0.5504, 0.7888], ["O", "4f", 0.27, 0.535, 0.4682], ["O", "4f", 0.3126, 0.5449, 0.1237]], "relaxed_in": "r²SCAN", "starting_structure": "a calculated one from the Alexandria database"}, "values": {"band_gap_eV": 4.69, "gap_type": "indirect", "valence_top_at": "near k = (0.18, 0.29, −0.15)", "conduction_bottom_at": "zone-boundary point k = (0, 0, 0.5)", "least_direct_gap_eV": 4.8, "least_direct_gap_at": "zone-boundary point k = (0, 0, 0.5)", "band_gap_with_spin_orbit_eV": 4.65, "least_direct_gap_with_spin_orbit_eV": 4.77}, "measured": ["Measured on LaTa3O9 (perovskite): band gap 3.87 eV."], "ground_state": {"method": "r²SCAN", "program": "dft", "energy_above_hull_meV_per_atom": 0, "band_gap_eV": 3.67, "band_gap_with_spin_orbit_eV": 3.63, "magnetic_order": "none"}, "notes_on_the_results": {"on_the_method": {"known_error": "In our tests on 35 oxides of early transition metals to which it gave over 4 eV, HSE06's gap was always wider than the measured one, mostly an edge of absorption, by 1.0 eV on average."}}, "run_times": {"this_property": ["HSE06 single point with band energies, 2 runs (26 atoms): 24 s (12 k-points, bands at 2 k-points) and 30 s (16 k-points, bands at 3 k-points) on 16 vCPUs (AMD EPYC).", "HSE06+SOC single point with band energies (26 atoms, 12 k-points, bands at 2 k-points): 88 s on 32 vCPUs (AMD EPYC).", "Together these used 61 vCPU-minutes."]}}